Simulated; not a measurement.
{"formula": "Y4Co3Ga", "space_group": "Pmm2", "property": "magnetic ground state among collinear orders", "method": {"name": "r²SCAN", "program": "dft", "known_error": "On metals of V to Ni other than oxides and halides in our tests, it told rightly whether a magnet has a net moment or is an antiferromagnet in 82 of 96, made strong magnets' net moments 14% too large on average, and gave moments to 13 of 22 that have no magnetic order. Its competing phases and elements may have used any of our builds. Put on one zero, their energies agreed within 0.13 meV per atom in nine of ten, but about one magnetic run in fifty ended in another state."}, "notes": ["The moments are spins alone, and a site's is that within a sphere whose radius is about 0.4 of its atom's shortest bond.", "A label such as Y2 counts that element's sites, in the structure's order.", "Moments that are too large can reverse the polarisation's sign, as they do in iron.", "r²SCAN puts the magnetic metals Cr, Fe and Co too low in energy beside many of their compounds, so one that has been made can seem unstable, most of all where that element is among its competing phases.", "In our tests r²SCAN made most magnetic metals' net moments too large, a few by over half. A weak moment can be several times too large, and even a large one may not be real."], "caution": "Some of these results are doubtful; see the notes after them.", "structure": {"cell": {"a": 3.986, "b": 4.068, "c": 10.677}, "sites": [["Y", "1a", 0, 0, 0], ["Y", "1b", 0, 0.5, 0.2889], ["Y", "1c", 0.5, 0, 0.5019], ["Y", "1d", 0.5, 0.5, 0.7786], ["Co", "1a", 0, 0, 0.69], ["Co", "1b", 0, 0.5, 0.5946], ["Co", "1c", 0.5, 0, 0.2126], ["Ga", "1d", 0.5, 0.5, 0.0753]], "relaxed_in": "r²SCAN", "starting_structure": "a calculated one from the Alexandria database"}, "values": {"magnetic_order": "ferrimagnetic", "kind_of_order_is_decided_in_this_method": false, "net_moment_μB_per_formula_unit": 0.53, "magnetisation_T": 0.036, "site_moments_μB": {"Y2": 0.1, "Y3": -0.14, "Y4": -0.19, "Co1": 1.42, "Co2": 1.42, "Co3": -1.48}, "spin_polarisation_at_fermi_level_percent": -47, "list_of_orders": [{"order": "the ground state's order (spins opposed in none of the Co1–Co2 pairs at 2.26 Å, none of the Co1–Co1 pairs at 3.99 Å, all of the Co2–Co3 pairs at 4.99 Å and all of the Co1–Co3 pairs at 5.98 Å)", "energy_meV_per_magnetic_atom": -4.4}, {"order": "spins opposed in none of the Co1–Co2 pairs at 2.26 Å, none of the Co1–Co1 pairs at 3.99 Å, none of the Co2–Co3 pairs at 4.99 Å and all of the Co1–Co3 pairs at 5.98 Å", "energy_meV_per_magnetic_atom": -2.6}, {"order": "spins opposed in none of the Co1–Co2 pairs at 2.26 Å, none of the Co1–Co1 pairs at 3.99 Å, all of the Co2–Co3 pairs at 4.99 Å and none of the Co1–Co3 pairs at 5.98 Å", "energy_meV_per_magnetic_atom": -2.0}, {"order": "parallel spins", "energy_meV_per_magnetic_atom": 0}, {"order": "spins opposed in all of the Co1–Co2 pairs at 2.26 Å, none of the Co1–Co1 pairs at 3.99 Å, all of the Co2–Co3 pairs at 4.99 Å and all of the Co1–Co3 pairs at 5.98 Å (0.5 to 1.5 μB on Co)", "energy_meV_per_magnetic_atom": 130}]}, "ground_state": {"method": "r²SCAN", "program": "dft", "energy_above_hull_meV_per_atom": 82}, "notes_on_the_results": {"notes": ["By their coarse meshes of k-points, the list's energies can be several meV off.", "The polarisation is averaged over about 0.1 eV, and is negative since it favours the minority spin.", "The magnetic order is undecided, since the lowest states are too close to rank with confidence. One of them has opposed spins and no net moment, and the values are for another. Spins are parallel out to 4.59 Å, and opposed in all of the Co2–Co3 pairs at 4.97 Å and in all of the Co1–Co3 pairs at 5.47 Å.", "This is the lowest state found from 16 collinear starts. The list's distances and energies, per Co, are from rougher runs with fewer k-points, on the structure relaxed from parallel spins. With the two compared states relaxed and with the full k-points, this state lies 5.1 meV per Co below parallel spins. The list leaves out further states, from +10.1 up."]}}